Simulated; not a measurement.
{"formula": "CaCuP2O7", "space_group": "P-1", "property": "relaxed structure and formation energy", "method": {"name": "r²SCAN", "program": "dft", "known_error": "On oxides and halides in our tests, it missed measured formation enthalpies by 0.07 eV per atom and volumes by 1% on average. Its competing phases and elements may have used any of our builds. Put on one zero, their energies agreed within 0.13 meV per atom in nine of ten, but about one magnetic run in fifty ended in another state."}, "notes": ["A learned potential took the relaxation's first steps, and DFT finished it. No distortion of lower symmetry was looked for, except any that an order of spins or orbitals brings, so the crystal may be unstable against one.", "The hull is built from a list of measured and predicted phases of these elements, in the same method. Most of those were relaxed by a learned potential and then loosely by DFT, which in a few left the potential's cell as it was.", "In our tests the cohesive energies of 22 transition metals missed by 0.4 eV per atom on average, and a compound carries its elements' errors in proportion.", "A label such as P1 counts that element's sites, in the structure's order.", "The formation energy is relative to fcc Ca, fcc Cu, black P (measured enthalpies usually start from red P or else from white P, which lies higher) and O₂ molecules.", "Its gap is called direct or indirect in the zone of the magnetic cell, which is twice as large as the crystal's primitive cell and folds its bands.", "r²SCAN can choose the wrong magnetic order, or give one to a crystal that really has none."], "caution": "Some of these results are doubtful; see the notes after them.", "values": {"formation_energy_eV_per_atom": -2.394, "energy_above_hull_meV_per_atom": 24, "cohesive_energy_eV_per_atom": 5.36, "band_gap_eV": 1.52, "gap_is_direct": true, "least_direct_gap_eV": 1.52, "density_g_per_cm3": 3.59, "volume_Å3_per_atom": 11.68, "magnetic_order": "antiferromagnetic", "kind_of_order_is_decided_in_this_method": true, "net_moment_μB_per_formula_unit": 0.0, "dimensions_of_bonding": 3, "is_polar": false, "nearest_neighbours_Å": {"P–O": 1.5, "Cu–O": 1.95, "Ca–O": 2.25}, "neighbours": {"Ca": "7 O at 2.25 to 2.65 Å", "Cu": "6 O (4 at 1.95 to 2.06, 1 at 2.33 and 1 at 2.78 Å) [CuO₆ octahedron, uneven bonds, angles 76 to 101°; 1 more O at 3.22 Å]", "P1 and P2": "4 O at 1.50 to 1.61 Å", "O1 and O5": "1 P at 1.53 to 1.54 Å, 1 Cu at 1.95 to 2.06 Å (P–O–Cu 126 to 141°) and 1 Ca at 2.34 to 2.48 Å", "O2": "1 P at 1.50 Å and 2 Ca at 2.25 and 2.39 Å", "O3": "2 P at 1.58 and 1.61 Å (135° apart)", "O4": "1 P at 1.52 Å, 1 Cu at 2.03 Å (P–O–Cu 133°) and 1 Ca at 2.65 Å", "O6": "1 P at 1.53 Å, 2 Cu at 1.95 and 2.78 Å and 1 Ca at 2.53 Å", "O7": "1 P at 1.51 Å, 1 Cu at 2.33 Å and 1 Ca at 2.35 Å"}, "shortest_distances_of_other_pairs_Å": {"Ca–Ca": 3.54, "Ca–Cu": 3.56, "Cu–Cu": 3.75}, "lowest_mixture_of_other_formulas": [{"formula": "Ca2P2O7", "space_group": "P4_1", "share_of_atoms": 0.5, "formation_energy_eV_per_atom": -3.003}, {"formula": "Cu2P2O7", "space_group": "C2/c", "share_of_atoms": 0.5, "formation_energy_eV_per_atom": -1.811, "structure_is_from": "the Materials Project"}], "energy_above_that_mixture_meV_per_atom": 13}, "measured": ["Measured on CaCuP2O7 (P21/c): volume 11.77 Å³/atom (diffraction)."], "structure": {"cell": {"a": 6.209, "b": 6.375, "c": 7.057, "alpha": 68.24, "beta": 85.91, "gamma": 82.38}, "sites": [["Ca", "2i", 0.1528, 0.2259, 0.3589], ["Cu", "2i", 0.3386, 0.3968, 0.7448], ["P", "2i", 0.1589, 0.7359, 0.2363], ["P", "2i", 0.3692, 0.8633, 0.827], ["O", "2i", 0.0225, 0.4032, 0.769], ["O", "2i", 0.0904, 0.8883, 0.3533], ["O", "2i", 0.2163, 0.8946, 0.0113], ["O", "2i", 0.2593, 0.7152, 0.7453], ["O", "2i", 0.3651, 0.1095, 0.673], ["O", "2i", 0.3556, 0.5595, 0.3208], ["O", "2i", 0.407, 0.239, 0.0923]], "relaxed_in": "r²SCAN", "before_relaxation": {"source": "a calculated one from the Alexandria database", "space_group": "P-1", "cell": {"a": 6.284, "b": 6.433, "c": 7.204, "alpha": 68.91, "beta": 85.27, "gamma": 82.57}, "sites": [["Ca", "2i", 0.1553, 0.2242, 0.3634], ["Cu", "2i", 0.3324, 0.3961, 0.7466], ["P", "2i", 0.1644, 0.735, 0.2371], ["P", "2i", 0.3663, 0.8629, 0.8277], ["O", "2i", 0.0154, 0.4083, 0.7637], ["O", "2i", 0.0961, 0.8874, 0.3541], ["O", "2i", 0.2175, 0.8923, 0.0143], ["O", "2i", 0.2542, 0.715, 0.7477], ["O", "2i", 0.3563, 0.108, 0.6766], ["O", "2i", 0.3609, 0.5621, 0.316], ["O", "2i", 0.409, 0.2339, 0.1019]]}}, "notes_on_the_results": {"notes": ["Through its 7 O, Ca shares edges with 1 Ca, 2 Cu and 1 P, and corners with 2 Cu and 5 P. Through its 6 O, Cu shares edges with 2 Ca and 1 Cu, and corners with 2 Ca and 6 P. Through its 4 O, P1 shares an edge with 1 Ca, and corners with 2 Ca, 3 Cu and 1 P (P–O–P 135°). Through its 4 O, P2 shares corners with 3 Ca, 3 Cu and 1 P (P–O–P 135°).", "The crystal lies 24 meV per atom above another structure of this formula, a measured one (COD 1001428) in space group P2_1/c. That structure has a formation energy of −2.419 eV per atom and 11.8 Å³ per atom, and is listed with 44 atoms in its primitive cell. On its own mesh of k-points, that structure's gap is 1.6 eV in r²SCAN (a full calculation may find another magnetic order, and a gap that differs by about 1 eV).", "Without a U, the gap in r²SCAN of a compound with moments on an open d shell can be several times too narrow."]}, "run_times": {"relaxation_and_ground_state": ["The learned potential PET-MAD, first guess at the structure, which DFT may not use (22 atoms): 27 s on 4 vCPUs (AMD EPYC).", "r²SCAN single point, 19 runs (spin-polarised): from 7 s (22 atoms, 32 k-points, light settings) to 85 s (44 atoms, 80 k-points) on 16 vCPUs, summing to 4.7 min.", "r²SCAN single point, 5 runs (22 atoms, 24 k-points, light settings): from 9 s to 22 s (spin-polarised) on 4 vCPUs (AMD EPYC), summing to 76 s.", "r²SCAN relaxation (22 atoms, 36 k-points, spin-polarised, 7 steps): 16 s on 16 vCPUs (AMD EPYC).", "r²SCAN single point with band energies, 3 runs (44 atoms, 80 k-points, spin-polarised): from 73 s (bands at 15 k-points) to 3.2 min (bands at 106 k-points) on 16 vCPUs, summing to 7.0 min.", "Together these used 3.3 vCPU-hours."]}}